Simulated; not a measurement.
{"formula": "SrBiO3", "space_group": "C2/c", "property": "refractive index and optical absorption", "method": {"name": "r²SCAN by independent particles, moved to HSE06's gap, without excitons, local fields, phonons or spin–orbit coupling", "program": "dft", "known_error": "In our tests on 54 crystals with direct gaps over 1.2 eV, it missed the refractive index measured below the gap by 3% on average, while Abbe numbers were about a quarter too high, and absorption near the edge was often only half the measured."}, "notes": ["If p, d or f levels of Bi form a band edge, spin–orbit coupling mixes them, which can brighten a weak or forbidden transition, though not one that parity forbids.", "The onsets share the error of HSE06's gap. In our tests on 150 semiconductors to which it gave 1 to 4 eV, HSE06 missed the measured gap by 0.3 eV on average, and was up to about 1 eV too narrow in ionic ones.", "Coordinates of k are in the reciprocal axes of the conventional cell."], "caution": "Some of these results are doubtful; see the notes after them.", "values": {"refractive_index_at_long_wavelengths": 2.48, "electronic_permittivity": 6.16, "refractive_index_at_589_nm": 4.33, "refractive_index_at_589_nm_by_polarisation": {"nearly perpendicular to the bc plane": 4.08, "at 3° from c": 4.64, "along b": 4.46}, "birefringence_at_long_wavelengths": 0.089, "birefringence_at_589_nm": 0.557, "abbe_number": null, "onset_of_direct_absorption_at_1_per_μm_eV": 1.95, "onset_above_band_gap_eV": 0.57, "onset_of_direct_absorption_at_10_per_μm_eV": 2.03, "direct_absorption_at_589_nm_per_μm": 31, "efficiency_of_an_ideal_solar_cell_0.5_μm_thick_by_direct_absorption_percent": 16.7}, "structure": {"cell": {"a": 10.582, "b": 6.047, "c": 10.328, "beta": 109.21}, "sites": [["Sr", "8f", 0.1371, 0.2038, 0.6311], ["Bi", "4c", 0.25, 0.25, 0], ["Bi", "4e", 0, 0.276, 0.25], ["O", "8f", 0.0786, 0.2313, 0.0647], ["O", "8f", 0.1523, 0.4587, 0.8309], ["O", "8f", 0.1759, 0.027, 0.3736]], "relaxed_in": "r²SCAN", "starting_structure": "a calculated one from the Alexandria database"}, "ground_state": {"method": "r²SCAN", "program": "dft", "energy_above_hull_meV_per_atom": 14, "magnetic_order": "none"}, "notes_on_the_results": {"notes": ["Every transition is moved up by 0.45 eV, which makes the least direct gap 1.44 eV, as in HSE06. The band gap in HSE06 is 1.38 eV, and without phonons nothing is absorbed between the two.", "The transition across r²SCAN's least direct gap, at the zone-boundary point k = (1, 0, 0), is forbidden or nearly so: its Kane energy 2|p|²/m is under 0.01 eV. The first transition at that point whose mean Kane energy is 1 eV or more lies 0.54 eV higher.", "Direct absorption that is under 1 per μm, but can still matter in a thick piece, begins at the least direct gap of 1.44 eV.", "The polarisations' onsets lie close together: their spread, from where one reaches 1 per μm to where all do, is 0.05 eV.", "Up to 8 eV, the mean ε₂, smoothed by 0.1 eV, has peaks of 12 at 2.2 eV, 3.1 at 3.9 eV, 3.8 at 5.4 eV and 5.7 at 6.6 eV.", "Light of 589 nm lies above the direct gap, so the index there is the real part of a complex one, which we haven't tested and which can change fast with the wavelength. The mean index doesn't rise from 656 nm to 486, where it is 3.33 and 1.54, so it has no Abbe number.", "Sunlight (AM1.5G) offers 33.6 mA/cm² above the band gap of 1.38 eV, of which a film 500 nm thick on a mirror, with no reflection at its front, absorbs 17.0 by direct transitions. With only the radiative loss of a perfect absorber with that gap, a film's efficiency would be 16.7%.", "Spin–orbit coupling, which is left out, narrows the least direct gap by 0.09 eV, and may move the onsets by as much.", "The remaining notes are on the crystal's structure and ground state.", "The crystal lies 14 meV per atom above another structure of this formula, a measured one (COD 1008815) in space group P2_1/c.", "At its size, the gap in r²SCAN is typically 20 to 40% too narrow, by our tests, and can be under half the real one."]}, "run_times": {"this_property": ["HSE06 single point with band energies (20 atoms, 64 k-points, bands at 4 k-points): 60 s on 16 vCPUs (AMD EPYC).", "r²SCAN single point with independent-particle optics, 2 runs (20 atoms, 96 k-points): 15 s (1 k-point for the optics, 47 empty bands) and 6.6 min (85 empty bands, k·p interpolation between the k-points) on 16 vCPUs (AMD EPYC).", "Together these used 2.1 vCPU-hours."]}}